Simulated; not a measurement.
{"formula": "Fe3Ir", "space_group": "P4/mmm", "property": "optical response and colour of a metal", "method": {"name": "r²SCAN", "program": "dft", "known_error": "In our tests on 21 metals, its reflectance near 633 nm missed the measured one by 4 percentage points in the median, but by 19 to 28 in copper, TiN and AuAl₂, and in an earlier test by 38 in VN."}, "notes": ["The spectrum is that of independent particles, without local fields or spin–orbit coupling. The free electrons' damping isn't calculated, but taken as 0.1 eV. The transitions between bands are smeared by 0.1 eV, and their lifetimes, which would smooth peaks and dips, are left out.", "A reflectance is a flat surface's at normal incidence, and the colour is that of its mirror reflection in daylight. They and ε are means over polarisations. The film is free-standing and has that mean ε, and the sunlight is AM1.5G. The sphere is far smaller than the wavelength, and a value for a range is a mean over photon energy. The dip is the lowest clear local minimum from 390 to 750 nm, and its place is only rough.", "These are the figures of the magnetic order that is given, and can change much with that order. The plasma energy and colour can be far off if the moments are false.", "The lowest plasmon is taken as the first energy at which ε₁ rises through zero with an ε₂ under 2, or under 5 if that zero is sharp. The strongest peak of energy loss can lie far higher. Over 8 eV ε₁ often grazes zero, so the plasmon can be many eV wide, and another zero could have counted. Its energy hasn't been tested against measurement.", "The remaining notes are on the crystal's structure and ground state.", "The magnetic orders were compared without spin–orbit coupling, which is strong on Ir, and can change which is lowest.", "r²SCAN can give a metal moments that are too large, or that the real one lacks, and can choose the wrong order."], "structure": {"cell": {"a": 4.17, "c": 2.93}, "sites": [["Fe", "1a", 0, 0, 0], ["Fe", "2e", 0, 0.5, 0.5], ["Ir", "1c", 0.5, 0.5, 0]], "relaxed_in": "r²SCAN", "starting_structure": "a calculated one from the Alexandria database"}, "values": {"unscreened_plasma_energy_of_free_electrons_eV": 5.46, "polarisation_of_plasmon_and_onset": "none, as they are those of the mean ε", "lowest_plasmon_eV": 15.28, "interband_onset_eV": null, "reflectance_percent": {"450 nm": 53, "550 nm": 55, "633 nm": 54, "650 nm": 55}, "permittivity_at_633_nm": {"ε1": 0.63, "ε2": 22}, "dip_in_reflectance": {"wavelength_nm": 390, "reflectance_percent": 51}, "interband_ε2": {"0.5 eV": 56, "0.75 eV": 46, "1 eV": 30, "1.25 eV": 29, "1.5 eV": 23, "2 eV": 21, "3 eV": 18, "5 eV": 7.3}, "colour_CIELAB": {"L*": 79, "a*": 0, "b*": 2, "C*": 2}, "sunlight_absorbed_by_an_opaque_piece_percent": 39, "daylight_through_a_10_nm_film_percent": 21, "width_of_hyperbolic_range_eV": 0.0, "absorption_of_a_small_sphere_in_water_um2_per_um3": {"400 to 700 nm": 13, "700 to 1350 nm": 5.3}, "mean_interband_ε2_from_800_to_2500_nm": 35}, "ground_state": {"method": "r²SCAN", "program": "dft", "energy_above_hull_meV_per_atom": 0, "magnetic_order": "ferromagnetic"}, "notes_on_the_results": {"notes": ["The free electrons' plasma energy is 5.46 eV (5.5 across c and 5.4 along c). The mean ε₁ first rises through zero at 1.76 eV, but with an ε₂ of 22 that is too damped to count as a plasmon. The lowest zero that is sharp, or has little loss, is the plasmon at 15.28 eV.", "The mean ε₂ of the transitions between bands is already over 1 at 0.3 eV, the lowest energy that is looked at, so no onset is given. A clear window, in which it stays under 1 just above the plasmon, is looked for only where the plasmon lies under 5 eV.", "The absorption of a small sphere of it in water has no strong, clear peak between 0.5 and 5 eV, but rises to 72 μm² per μm³ by 5 eV. The sphere's plasmon needs ε₁ near −3.5 and a small ε₂.", "From 2.14 eV to 2.95 eV, ε₁ is negative for one polarisation and positive for another, and that is the widest of several such stretches. But to count as hyperbolic it has to be larger in size than ε₂ in both, and no such range is 0.05 eV wide. Within that stretch it comes nearest at 2.45 eV, where ε is 1.1 + 19i across c and −2.1 + 21i along c."]}, "run_times": {"this_property": ["r²SCAN single point with independent-particle optics (4 atoms, 3,872 k-points, 37 empty bands, spin-polarised): 22 min on 4 vCPUs (AMD EPYC)."]}}